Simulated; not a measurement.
{"formula": "Cs5AsS4Cl2", "space_group": "Amm2", "property": "spin–orbit splittings at the band edges", "method": {"name": "r²SCAN with spin–orbit coupling", "program": "dft", "known_error": "In our tests on 11 semiconductors with no atom heavier than tellurium, r²SCAN's split-off energies were typically 5% under the measured ones (in Carrier and Wei, arXiv:cond-mat/0403409), while its gaps are usually too narrow, and its spin splittings have had only one test against measurement (Sakano et al., arXiv:1205.3005)."}, "notes": ["The bands, and so the gap, were made self-consistent with spin–orbit coupling, with no atom moved.", "Coordinates of k are in the reciprocal axes of the conventional cell.", "The remaining notes are on the crystal's structure and ground state.", "The gap in r²SCAN+rVV10 is typically 20 to 30% too narrow, by our tests."], "values": {"r²SCAN_gap_without_the_coupling_eV": 2.6, "r²SCAN_gap_with_the_coupling_eV": 2.6, "valence_top_at": "near k = (0.04, 1, 0)", "conduction_bottom_at": "near k = (0.04, 1, 0)", "valence_spin_splitting_meV": 1, "valence_spin_splitting_coefficient_α_eV_Å": "under 0.05", "conduction_spin_splitting_meV": 1, "conduction_spin_splitting_coefficient_α_eV_Å": "under 0.05"}, "structure": {"cell": {"a": 10.252, "b": 11.155, "c": 8.099}, "sites": [["Cs", "2a", 0, 0, 0], ["Cs", "8f", 0.2628, 0.186, 0.4926], ["As", "2b", 0.5, 0, 0.9637], ["S", "4c", 0.3258, 0, 0.1183], ["S", "4e", 0.5, 0.1556, 0.803], ["Cl", "4d", 0, 0.2434, 0.7434]], "relaxed_in": "r²SCAN+rVV10", "starting_structure": "a calculated one, made by putting other elements into a structure from the Materials Project or the Crystallography Open Database and relaxing it with the learned potential PET-OMat"}, "ground_state": {"method": "r²SCAN+rVV10", "program": "dft", "energy_above_hull_meV_per_atom": 80, "magnetic_order": "none"}, "notes_on_the_results": {"notes": ["Without the coupling, the valence edge at the zone-boundary point k = (0, 1, 0) has three levels within 152 meV. With it, the second pair of levels there lies 32 meV lower than the first, and the third 160 meV lower. The closest fit to one threefold level has a split-off energy of 33 meV. That doesn't count as a value, since unrelated levels can fit so small an energy by chance.", "Without the coupling, the conduction edge isn't a threefold level that lies clear of the other bands, so it gets no split-off energy.", "Spins at the valence edge: the band's two branches lie within 1 meV of each other. Near the zone-boundary point k = (0, 1, 0) they have no splitting that is linear in k, or one with a coefficient under 0.05 eV Å. The fit gives about 0.018, which is too small to be resolved here.", "Spins at the conduction edge: the band's two branches lie within 1 meV of each other. Near the zone-boundary point k = (0, 1, 0) they have no splitting that is linear in k, or one with a coefficient under 0.05 eV Å. The fit gives about 0.017, which is too small to be resolved here."]}, "run_times": {"this_property": ["r²SCAN single point, 2 runs (12 atoms): 23 s (24 k-points) and 25 s (96 k-points) on 4 vCPUs.", "r²SCAN single point with band energies (12 atoms, 24 k-points, bands at 45 k-points): 10 s on 16 vCPUs (AMD EPYC).", "r²SCAN single point with band energies (12 atoms, 24 k-points, bands at 29 k-points): 29 s on 4 vCPUs (AMD EPYC).", "r²SCAN+SOC single point with band energies (12 atoms, 24 k-points, with a search for the band edges over many further k-points): 62 s on 16 vCPUs (AMD EPYC).", "Together these used 24 vCPU-minutes."]}}